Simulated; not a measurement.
{"formula": "TaAsPCl13", "space_group": "Cmc2_1", "property": "Bader charges", "method": {"name": "r²SCAN+rVV10, with Bader's analysis of the density", "program": "our DFT code", "known_error": "In our tests on over 100 crystals, our DFT code's and VASP's mean charges of an element differed by 0.01 e in the median, and by about 0.3 e at most, in perchlorates, where our DFT code's match a calculation with all the electrons."}, "notes": ["Sites are numbered by element in the order of the structure's list, and are given only where an element's atoms differ by 0.05 e or more.", "A Bader charge is not an oxidation state: in a salt it's usually smaller, and in an alloy it also counts how the atoms share the space.", "Our own script averages the atoms' charges, and gives any maximum of the density on a bond between two like atoms of a non-metal or metalloid to those atoms.", "The values leave out spin–orbit coupling.", "The remaining notes are on the crystal's structure and ground state.", "In a crystal of molecules, the gap in r²SCAN+rVV10 was typically 35 to 45% narrower than by G₀W₀ in our tests."], "values": {"mean_charges_e": {"Ta": 2.62, "As": 1.38, "P": 2.98, "Cl": -0.54}, "charges_of_unlike_sites_e": {"Cl1": -0.59, "Cl2": -0.53, "Cl3": -0.53, "Cl4": -0.57, "Cl5": -0.47, "Cl6": -0.53, "Cl7": -0.46, "Cl8": -0.57, "Cl9": -0.6}, "mean_basin_volumes_Å3": {"Ta": 10.7, "As": 18.3, "P": 5.8, "Cl": 30.8}}, "structure": {"cell": {"a": 9.91, "b": 15.746, "c": 11.375}, "sites": [["Ta", "4a", 0, 0.2114, 0], ["As", "4a", 0, 0.4561, 0.1477], ["P", "4a", 0, 0.1339, 0.4651], ["Cl", "4a", 0, 0.0913, 0.124], ["Cl", "4a", 0, 0.1326, 0.6361], ["Cl", "4a", 0, 0.2513, 0.4116], ["Cl", "4a", 0, 0.3327, 0.8801], ["Cl", "4a", 0, 0.4446, 0.3413], ["Cl", "8b", 0.1606, 0.0766, 0.4061], ["Cl", "8b", 0.1678, 0.454, 0.6328], ["Cl", "8b", 0.1687, 0.1493, 0.8841], ["Cl", "8b", 0.1689, 0.2739, 0.1209]], "relaxed_in": "r²SCAN+rVV10", "starting_structure": "a measured one from the Crystallography Open Database"}, "ground_state": {"method": "r²SCAN+rVV10", "program": "our DFT code", "energy_above_hull_meV_per_atom": 6, "magnetic_order": "none"}, "notes_on_the_results": {"notes": ["The remaining notes are on the crystal's structure and ground state.", "Its volume ends 6% smaller than in the measured structure from which it began. The calculation leaves out thermal and zero-point expansion."]}, "run_times": {"this_property": ["Our DFT code, r²SCAN+rVV10 single point with Bader charges (32 atoms, 48 k-points): 27 s on 16 vCPUs (AMD EPYC)."]}}